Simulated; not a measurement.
{"formula": "Al2GeS", "space_group": "I-42d", "property": "Seebeck coefficient against doping and temperature", "of": {"carriers": "electrons"}, "method": {"name": "Boltzmann equation at a constant relaxation time, on HSE06's bands with spin–orbit coupling, as our own script fitted them to its levels and r²SCAN's", "program": "The DFT code and BoltzTraP2 26.3.1", "known_error": "In our only tests with gaps over 1 eV in r²SCAN, on three oxides and TiCoSb, whose gaps reach 2.2 eV, it fell short of all 14 measured coefficients, typically by a third."}, "notes": ["BoltzTraP2 interpolated the bands from 321 k-points that symmetry leaves distinct, and misses further points near the edges by about 1 meV.", "Each mass is that of one parabolic band with as many electrons and the same conductivity or Seebeck coefficient.", "The values without an axis are for grains of all orientations side by side.", "While one sign of carrier conducts, the coefficient depends on how the relaxation time changes with energy, and not on its length. The second set of values has scattering in proportion to the density of states, which in doped crystals missed measurements by more, nearly always falling short, and sometimes had the wrong sign.", "Doping only moves the Fermi level in the static crystal's bands, which is crude at 10²¹ per cm³. Phonon drag and polarons are left out, and whether the crystal can be so doped or so heated isn't calculated.", "The remaining notes are on the crystal's structure and ground state.", "The gap in r²SCAN is typically 20 to 30% too narrow, by our tests."], "caution": "Some of these results are doubtful; see the notes after them.", "values": {"net_doping_per_cm3": [1e+18, 1e+19, 1e+20, 1e+21], "seebeck_coefficient_microvolt_per_K": {"300 K": [-417, -228, -86, -26], "600 K": [-524, -329, -157, -51], "900 K": [-590, -393, -209, -76]}, "seebeck_coefficient_with_scattering_by_density_of_states_microvolt_per_K": {"300 K": [-355, -173, -46, -8], "600 K": [-455, -262, -96, -19], "900 K": [-514, -318, -139, -30]}, "seebeck_coefficient_by_axis_microvolt_per_K": {"a": {"300 K": [-419, -229, -86, -29], "600 K": [-526, -331, -161, -56], "900 K": [-595, -398, -216, -83]}, "c": {"300 K": [-413, -226, -85, -18], "600 K": [-520, -325, -150, -38], "900 K": [-580, -383, -198, -60]}}, "conductivity_over_relaxation_time_1e18_per_ohm_m_s": {"300 K": [0.073, 0.72, 6.7, 57], "600 K": [0.069, 0.68, 6.6, 56], "900 K": [0.065, 0.65, 6.4, 54]}, "conductivity_over_relaxation_time_by_axis_1e18_per_ohm_m_s": {"a": {"300 K": [0.068, 0.67, 6.3, 60], "600 K": [0.065, 0.65, 6.3, 59], "900 K": [0.063, 0.63, 6.2, 57]}, "c": {"300 K": [0.083, 0.8, 7.5, 52], "600 K": [0.076, 0.75, 7.2, 49], "900 K": [0.07, 0.7, 6.7, 47]}}, "undoped_seebeck_coefficient_microvolt_per_K": {"900 K": -538}, "undoped_seebeck_coefficient_with_scattering_by_density_of_states_microvolt_per_K": {"900 K": -957}, "undoped_seebeck_coefficient_by_axis_microvolt_per_K": {"a": {"900 K": -568}, "c": {"900 K": -487}}, "undoped_conductivity_over_relaxation_time_1e18_per_ohm_m_s": {"900 K": 0.00024}, "undoped_conductivity_over_relaxation_time_by_axis_1e18_per_ohm_m_s": {"a": {"900 K": 0.00023}, "c": {"900 K": 0.00026}}, "undoped_carriers_of_each_sign_per_cm3": {"900 K": 2800000000000000.0}, "fermi_level_above_the_conduction_band_bottom_eV": {"300 K": [-0.06, 0.01, 0.13, 0.45], "600 K": [-0.18, -0.05, 0.1, 0.44], "900 K": [-0.32, -0.14, 0.07, 0.43]}, "conductivity_mass_in_electron_masses": {"300 K": [0.38, 0.39, 0.42, 0.5], "600 K": [0.41, 0.41, 0.43, 0.51], "900 K": [0.43, 0.43, 0.44, 0.52]}, "seebeck_mass_in_electron_masses": {"300 K": [0.55, 0.57, 0.65, 0.86], "600 K": [0.63, 0.64, 0.7, 0.86], "900 K": [0.7, 0.71, 0.75, 0.88]}, "highest_power_factor_over_relaxation_time_1e10_W_per_m_K2_s": {"300 K": 5.3, "600 K": 18, "900 K": 35}, "doping_at_that_power_factor_per_cm3": {"300 K": 3e+20, "600 K": 3e+20, "900 K": 4e+20}, "seebeck_coefficient_at_that_power_factor_microvolt_per_K": {"300 K": -57, "600 K": -95, "900 K": -117}, "with_a_coefficient_of_at_least_100_microvolt_per_K": {"highest_power_factor_over_relaxation_time_1e10_W_per_m_K2_s": {"300 K": 4.9, "600 K": 18}, "doping_at_that_power_factor_per_cm3": {"300 K": 7e+19, "600 K": 3e+20}, "seebeck_coefficient_at_that_power_factor_microvolt_per_K": {"300 K": -101, "600 K": -102}}, "gap_of_these_bands_eV": 1.76}, "structure": {"cell": {"a": 5.563, "c": 11.317}, "sites": [["Al", "8d", 0.2485, 0.25, 0.125], ["Ge", "4a", 0, 0, 0], ["S", "4b", 0, 0, 0.5]], "relaxed_in": "r²SCAN", "starting_structure": "a calculated one from the Alexandria database"}, "ground_state": {"method": "r²SCAN", "program": "dft", "energy_above_hull_meV_per_atom": 41, "magnetic_order": "none"}, "notes_on_the_results": {"notes": ["The bands are r²SCAN's, corrected by a fit to HSE06's own levels at 42 k-points. Near the edges the fit misses a point that is left out of it by about 5 meV, on average.", "The bands have a gap of 1.76 eV, against a gap of 1.48 eV in r²SCAN with spin–orbit coupling.", "Within 0.3 eV of their bottom, the conduction bands have minima at a point near k = (0, 0, 0.92) (2 valleys) and at Γ (one valley, 0.17 eV higher). Here k is in the reciprocal axes of the conventional cell. Valleys with a barrier of under 15 meV between them count as one.", "The undoped values hang on the gap, and the coefficient above all on the assumption that electrons and holes have the same relaxation time. At 900 K they hold only for a perfect crystal, since a real one's defects can outnumber so few carriers. At 900 K the coefficient can be tens of μV/K off, since the sums count no state over 18 kT from the Fermi level. At 300 and 600 K the gap is too wide for the sums to give them.", "The highest power factor is sought among the dopings of 10¹⁷ to 10²¹ per cm³ that give the coefficient the carriers' own sign, and leave the Fermi level within 0.5 eV of the gap. At 300 and 600 K its coefficient is under 100 μV/K in size, so the carriers' own conduction of heat would leave a poor thermoelectric."]}, "run_times": {"this_property": ["r²SCAN+SOC single point with band energies, 3 runs (8 atoms, 75 k-points): from 8 s (bands at 30 k-points) to 19 s (bands at 151 k-points) on 16 vCPUs (AMD EPYC), summing to 43 s.", "r²SCAN+SOC single point with band energies, 3 runs (8 atoms, 75 k-points): from 12 s (bands at 12 k-points) to 35 s (bands at 9 k-points) on 4 vCPUs, summing to 70 s.", "Gaussian-process model of a hybrid's correction to the bands, 3 runs: 1 to 2 s each on 4 vCPUs, summing to 5 s.", "HSE06+SOC single point with band energies, 2 runs (8 atoms, 75 k-points, light settings): 80 s (bands at 18 k-points) and 1.7 min (bands at 12 k-points) on 16 vCPUs.", "BoltzTraP2, band interpolation and Boltzmann transport (8 atoms, 16 bands, 321 irreducible k-points): 14 s on 4 vCPUs (Intel Xeon).", "BoltzTraP2, band interpolation and search for valleys (8 atoms, 16 bands, 321 irreducible k-points): 13 s on 4 vCPUs (Intel Xeon).", "Together these used 67 vCPU-minutes."]}}